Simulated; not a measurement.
{"formula": "C11H12N4O7S", "space_group": "P1", "property": "effective masses", "method": {"name": "r²SCAN+rVV10 without spin–orbit coupling or phonons, as the bare bands' conductivity masses, averaged over each edge's carriers at 300 K", "program": "The DFT code and BoltzTraP2 26.3.1"}, "notes": ["A carrier's mass is the harmonic mean over directions.", "The distance to the next band is the least at one k-point, among the states within 0.1 eV of the edge.", "A density-of-states mass gives the effective density of states at 300 K, and can lie under the conductivity mass where a band isn't parabolic.", "Values are capped at 50 mₑ. A heavier mass is only rough, and the interpolation's noise can make it far too light.", "Coordinates of k are in the reciprocal axes of the conventional cell."], "caution": "The crystal's structure or ground state is in some doubt; see the notes after the results.", "values": {"electron_mass_mₑ": 12, "electron_masses_by_direction_mₑ": {"at 3° from [110]": 6.5, "at 22° from [1−10]": 10, "normal to the ab plane": "over 50"}, "electron_density_of_states_mass_mₑ": 7.4, "effective_density_of_conduction_states_at_300_K_per_cm3": 5.1e+20, "conduction_bottom_at": "zone-boundary point k = (0.5, 0.5, 0.5)", "distance_to_the_next_conduction_band_eV": 0.13, "hole_mass_mₑ": "over 50", "hole_masses_by_direction_mₑ": {"at 5° from [110]": 35, "at 11° from [1−11]": "over 50", "at 21° from [1−1−1]": "over 50"}, "hole_density_of_states_mass_mₑ": 14, "effective_density_of_valence_states_at_300_K_per_cm3": 1.3e+21, "valence_top_at": "Γ", "distance_to_the_next_valence_band_eV": 0.23}, "structure": {"cell": {"a": 5.894, "b": 8.196, "c": 14.318, "alpha": 79.65, "beta": 88.91, "gamma": 82.95}, "sites": [["C", "1a", 0, 0, 0], ["C", "1a", -0.0206, 0.5896, 0.4143], ["C", "1a", 0.0029, 0.52, 0.5201], ["C", "1a", 0.0744, 0.0239, 0.1612], ["C", "1a", 0.0821, 0.4463, 0.3634], ["C", "1a", 0.1122, 0.5061, 0.2603], ["C", "1a", 0.1315, 0.0497, 0.0645], ["C", "1a", 0.3157, 0.3802, 0.4101], ["C", "1a", 0.5253, 0.8284, 0.6496], ["C", "1a", 0.572, 0.9025, 0.5461], ["C", "1a", 0.5713, 0.8984, 0.8117], ["C", "1a", 0.5913, 0.9559, 0.7083], ["C", "1a", 0.5885, 0.3376, 0.0019], ["C", "1a", 0.6477, 0.3654, 0.9056], ["C", "1a", 0.718, 0.3862, 0.0674], ["C", "1a", 0.7641, 0.8811, 0.1288], ["C", "1a", 0.808, 0.9151, 0.029], ["C", "1a", 0.8267, 1.0011, 0.6754], ["C", "1a", 0.8298, 0.4505, 0.8743], ["C", "1a", 0.8928, 0.9393, 0.1935], ["C", "1a", 0.9104, 0.4713, 0.0396], ["C", "1a", 0.9573, 0.5066, 0.9401], ["H", "1a", -0.0306, 0.3484, 0.3744], ["H", "1a", -0.0037, 0.6154, 0.5645], ["H", "1a", 0.0408, 0.0242, 0.9253], ["H", "1a", 0.0788, 0.8047, 0.4263], ["H", "1a", 0.1685, 0.5821, 0.0876], ["H", "1a", 0.242, 0.5896, 0.2387], ["H", "1a", 0.2802, 0.1091, 0.0402], ["H", "1a", 0.3435, 0.8139, 0.658], ["H", "1a", 0.3702, 0.2503, 0.4058], ["H", "1a", 0.4476, 0.4579, 0.382], ["H", "1a", 0.4311, 0.9953, 0.5168], ["H", "1a", 0.4163, 0.8441, 0.837], ["H", "1a", 0.439, 0.2783, 0.0252], ["H", "1a", 0.4664, 0.0678, 0.6899], ["H", "1a", 0.5408, 0.81, 0.9845], ["H", "1a", 0.6067, 0.8075, 0.5016], ["H", "1a", 0.5966, 0.5897, 0.6542], ["H", "1a", 0.6747, 0.3619, 0.1417], ["H", "1a", 0.7981, 0.624, 0.3951], ["H", "1a", 0.8642, 0.1212, 0.6893], ["H", "1a", 0.8722, 0.4776, 0.7999], ["H", "1a", 0.8527, 0.9147, 0.2682], ["H", "1a", 0.8771, 0.434, 0.543], ["H", "1a", 0.962, 0.9022, 0.7035], ["O", "1a", 0.0246, 0.9149, 0.5213], ["O", "1a", 0.1085, 0.7233, 0.3843], ["O", "1a", 0.1452, 0.0752, 0.3101], ["O", "1a", 0.1768, 0.6239, 0.8173], ["O", "1a", 0.247, 0.6607, 0.9596], ["O", "1a", 0.2578, 0.2378, 0.5911], ["O", "1a", 0.3447, 0.2378, 0.8685], ["O", "1a", 0.3821, 0.1482, 0.1967], ["O", "1a", 0.4474, 0.4984, 0.5597], ["O", "1a", 0.473, 0.7263, 0.1118], ["O", "1a", 0.5523, 0.7608, 0.2535], ["O", "1a", 0.5799, 0.318, 0.7559], ["O", "1a", 0.6621, 0.6747, 0.6807], ["O", "1a", 0.767, 0.1824, 0.4999], ["N", "1a", -0.0104, 0.4576, 0.2004], ["N", "1a", 0.0359, 0.5144, 0.107], ["N", "1a", 0.1368, 0.6019, 0.9027], ["N", "1a", 0.2088, 0.0858, 0.2276], ["N", "1a", 0.5157, 0.304, 0.8385], ["N", "1a", 0.5868, 0.7846, 0.1677], ["N", "1a", 0.678, 0.8719, 0.9632], ["N", "1a", 0.725, 0.9196, 0.8688], ["S", "1a", 0.2789, 0.3994, 0.5332], ["S", "1a", 0.8188, 0.0119, 0.5491]], "relaxed_in": "r²SCAN+rVV10", "starting_structure": "a measured one from the Crystallography Open Database"}, "ground_state": {"method": "r²SCAN+rVV10", "program": "dft", "energy_above_hull_meV_per_atom": 439, "magnetic_order": "none"}, "notes_on_the_results": {"notes": ["Electrons, whose edge lies at the zone-boundary point k = (0.5, 0.5, 0.5): 6.49 mₑ at 3° from [110], 10.2 at 22° from [1−10] and 3600 normal to the ab plane, with a harmonic mean of 11.9. Their density-of-states mass, with all bands and valleys, is 7.44 mₑ. At the edge's own wavevector, the next band lies 0.27 eV higher. Among the states within 0.1 eV of the edge, that vertical distance falls to about 0.13 eV.", "Holes, whose edge lies at Γ: 34.8 mₑ at 5° from [110], 88 at 11° from [1−11] and 210 at 21° from [1−1−1], with a harmonic mean of 67. Their density-of-states mass, with all bands and valleys, is 14.2 mₑ. At the edge's own wavevector, the next band lies 0.32 eV lower. Among the states within 0.1 eV of the edge, that vertical distance falls to about 0.23 eV.", "The remaining notes are on the crystal's structure and ground state.", "Its volume ends 5% smaller than in the measured structure from which it began. The calculation leaves out thermal and zero-point expansion.", "In our tests on crystals of molecules, so narrow a gap in r²SCAN+rVV10 was typically 25 to 40% narrower than HSE06's, which may itself be too narrow."], "on_the_method": {"known_error": "We have no test on crystals of molecules or on bands as narrow as its electrons' and holes', whose masses depend strongly on the functional, and whose real carriers often hop as small polarons."}}, "run_times": {"this_property": ["r²SCAN+rVV10 single point with band energies, 5 runs (70 atoms, 18 k-points): from 23 s (bands at 1 k-point) to 14 min (bands at 320 k-points) on 16 vCPUs (Intel Xeon), summing to 22 min.", "BoltzTraP2, band interpolation and Boltzmann transport (70 atoms, 5 bands, 148 irreducible k-points): 3 s on 4 vCPUs (Intel Xeon).", "Together these used 5.9 vCPU-hours."]}}